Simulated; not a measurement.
{"material": "Sb(0001) on Li₂O(111) (antifluorite structure)", "family": "metal films on oxides and halides", "design": {"metal": "Sb(0001)", "substrate": "Li2O(111)"}, "interface": "Sb(0001) on Li₂O(111) (antifluorite structure)", "metal_structure": "α-arsenic", "model": "A clean film on a clean face, at 0 K. It is strained to a common cell with at least six of its atoms to a layer, and never to a smaller one or a multiple of that, even where the two lattices match, so it usually meets the face at many different sites. The work of adhesion is the work to part them, or twice the metal's surface energy if that is less. The contact angle follows from it by the Young–Dupré equation.", "method": "r²SCAN+rVV10 with PAW, in the DFT code. The learned potential PET-MAD searched for the face's reconstruction and the film's placing, and DFT relaxed the lowest that it found, with the ceramic's lower half held and the film's outer layers rigid. There is no dipole correction. Each material's crystal, the ceramic's surface energy and the metal's were calculated once beforehand, and aren't among this design's timed runs. The crystals are from the DFT code, and a surface energy whose method isn't given above is from the DFT code.", "check_against_measurements": {"summary": "The work of adhesion was compared with published wetting, mostly read at second hand (Harding 1970, Ogino 1973, Li 1992, Gladkikh 2015, and others). Nearly all is of liquid drops, whose works were divided by 0.78, the median ratio of the liquids' measured tensions to the calculated surface energies. On 46 pairs, changes were 0.73 J/m² off, against 0.84 for predicting none, but changes of substrate alone were no better than predicting none, and Fe, Co and Ni on silica came out about 1 J/m² too low. So the least change is supported only for a change of metal. A single contact angle, fitted to all pairs, does better, at 0.60. Pairs that reacted in the laboratory were left out, though some are allowed here, such as Ti on MgO. The angle was not scored, and the height and the barrier are unchecked. Three pairs that were found later, on Y₂O₃ and BaTiO₃, were missed by 0.4 to 0.6 J/m², and leave those figures nearly as they are. Only 16 of the listed crystals were compared, so the rest are unchecked, as are films of Sb, Bi and compounds.", "properties": {"work of adhesion": {"bar": "missed, with an error in a change of 0.73 J/m² where at most 0.45 was allowed, and 73% of signs right where 80% were needed", "least_change_taken_as_resolved": "0.8 J/m²"}}, "failed": {"a work of adhesion's change between two substrates": "an error in a change of 0.68 J/m², against a bar of 0.45 and 0.60 for predicting no change"}}, "work_of_adhesion_J_per_m2": 0.29, "work_to_part_J_per_m2": 0.29, "work_to_part_before_sides_relax_J_per_m2": 0.29, "work_to_part_by_PET_MAD_J_per_m2": 0.2, "given_back_as_sides_relax_J_per_m2": {"film": 0.0, "ceramic": 0.0}, "contact_angle_degrees": 92, "metal_surface_energy_J_per_m2": 0.3, "ceramic_surface_energy_mean_of_both_faces_J_per_m2": 0.76, "first_layer_above_highest_ceramic_atom_angstrom": 2.88, "first_layer_to_nearest_ceramic_atom": {"Sb–Li": {"least_angstrom": 2.99, "mean_angstrom": 3.15, "film_atoms": 7, "film_atoms_near_the_least": 7, "near_means_within_angstrom": 0.35}, "Sb–O": {"least_angstrom": 3.54, "mean_angstrom": 3.73, "film_atoms": 7, "film_atoms_near_the_least": 7, "near_means_within_angstrom": 0.35}}, "in_the_top_angstrom_of_a_cell_of_the_bare_face": "1 Li and 1 O", "area_angstrom2": 108.1, "film_principal_strains": [-0.0241, -0.0241], "angle_as_laid_between_film_shortest_in_plane_bond_and_face_shortest_repeat_degrees": 10.9, "k_mesh": [3, 3, 1], "electron_barrier_with_HSE06_edges_eV": 5.28, "ceramic_HSE06_gap_on_its_mesh_eV": 6.67, "barrier_range_over_the_middle_atoms_eV": 0.07, "barrier_definition": "The bulk's HSE06 conduction edge, lined up on the electrostatic potential at the slab's middle atoms, less the slab's r²SCAN+rVV10 Fermi level. The range is the span of those atoms' line-ups. That span is between single sites of a thin, relaxed slab, and isn't the mean's error. In 173 test designs the innermost atoms alone moved the mean by at most about 0.25 eV.", "crystals": ["Sb is indexed in R-3m, with a = 4.328 Å, c = 11.344 Å, as DFT relaxed it. It started from the Crystallography Open Database's entry 9009655, which PET-MAD relaxed first."], "structure_relaxed_by_PET_MAD": {"cell_angstrom": [[-9.677, 5.587, 0.0], [-9.677, -5.587, 0.0], [0.0, 0.0, 32.727]], "elements": ["Li", "Li", "Li", "Li", "Li", "Li", "Li", "Li", "Li", "Li", "Li", "Li", "O", "O", "O", "O", "O", "O", "O", "O", "O", "O", "O", "O", "Li", "Li", "Li", "Li", "Li", "Li", "Li", "Li", "Li", "Li", "Li", "Li", "Li", "Li", "Li", "Li", "Li", "Li", "Li", "Li", "Li", "Li", "Li", "Li", "O", "O", "O", "O", "O", "O", "O", "O", "O", "O", "O", "O", "Li", "Li", "Li", "Li", "Li", "Li", "Li", "Li", "Li", "Li", "Li", "Li", "Li", "Li", "Li", "Li", "Li", "Li", "Li", "Li", "Li", "Li", "Li", "Li", "O", "O", "O", "O", "O", "O", "O", "O", "O", "O", "O", "O", "Li", "Li", "Li", "Li", "Li", "Li", "Li", "Li", "Li", "Li", "Li", "Li", "Li", "Li", "Li", "Li", "Li", "Li", "Li", "Li", "Li", "Li", "Li", "Li", "O", "O", "O", "O", "O", "O", "O", "O", "O", "O", "O", "O", "Li", "Li", "Li", "Li", "Li", "Li", "Li", "Li", "Li", "Li", "Li", "Li", "Sb", "Sb", "Sb", "Sb", "Sb", "Sb", "Sb", "Sb", "Sb", "Sb", "Sb", "Sb", "Sb", "Sb", "Sb", "Sb", "Sb", "Sb", "Sb", "Sb", "Sb", "Sb", "Sb", "Sb", "Sb", "Sb", "Sb", "Sb", "Sb", "Sb", "Sb", "Sb", "Sb", "Sb", "Sb", "Sb", "Sb", "Sb", "Sb", "Sb", "Sb", "Sb"], "positions_angstrom": [[-12.908, 1.859, 5.5], [-9.682, 1.859, 5.5], [-8.069, 4.652, 5.5], [-8.069, -0.935, 5.5], [-6.456, 1.859, 5.5], [-14.521, -0.935, 5.5], [-4.844, -0.935, 5.5], [-3.231, 1.859, 5.5], [-11.295, -0.935, 5.5], [-11.295, 4.652, 5.5], [-9.682, -3.728, 5.5], [-16.134, 1.859, 5.5], [-14.519, 0.928, 6.133], [-11.294, 0.928, 6.133], [-9.681, 3.721, 6.133], [-9.681, -1.866, 6.133], [-8.068, 0.928, 6.133], [-6.455, 3.721, 6.133], [-6.455, -1.866, 6.133], [-4.842, 0.928, 6.133], [-12.906, -1.866, 6.133], [-12.906, 3.721, 6.133], [-1.616, 0.928, 6.133], [-17.745, 0.928, 6.133], [-16.133, -0.002, 6.797], [-12.908, -0.002, 6.797], [-11.295, 2.791, 6.797], [-11.295, -2.796, 6.797], [-9.682, -0.002, 6.797], [-8.069, 2.791, 6.797], [-8.069, -2.796, 6.797], [-6.456, -0.002, 6.797], [-4.843, 2.791, 6.797], [-4.843, -2.796, 6.797], [-3.23, -0.002, 6.797], [-0.005, -0.002, 6.797], [-14.516, 0.929, 8.118], [-11.29, 0.929, 8.118], [-9.677, 3.723, 8.118], [-9.677, -1.864, 8.118], [-8.065, 0.929, 8.118], [-6.452, 3.723, 8.118], [-6.452, -1.864, 8.118], [-4.839, 0.929, 8.118], [-12.903, -1.864, 8.118], [-12.903, 3.723, 8.118], [-1.613, 0.929, 8.118], [-17.742, 0.929, 8.118], [-16.127, 0.0, 8.782], [-12.901, 0.0, 8.782], [-11.288, 2.794, 8.782], [-11.288, -2.793, 8.782], [-9.675, 0.0, 8.782], [-8.062, 2.794, 8.782], [-8.062, -2.793, 8.782], [-6.45, 0.0, 8.782], [-14.514, -2.793, 8.782], [-14.514, 2.794, 8.782], [-3.224, 0.0, 8.782], [-19.352, 0.0, 8.782], [-12.903, 1.862, 9.442], [-9.677, 1.862, 9.442], [-8.064, 4.656, 9.442], [-8.064, -0.931, 9.442], [-6.452, 1.862, 9.442], [-14.516, -0.931, 9.442], [-4.839, -0.931, 9.442], [-3.226, 1.862, 9.442], [-11.29, -0.931, 9.442], [-1.613, -0.931, 9.442], [-9.677, -3.725, 9.442], [-6.452, -3.725, 9.442], [-16.128, 0.002, 10.763], [-12.902, 0.001, 10.765], [-11.292, 2.794, 10.766], [-11.289, -2.794, 10.767], [-9.679, -0.001, 10.767], [-8.067, 2.793, 10.763], [-8.065, -2.792, 10.768], [-6.452, -0.0, 10.766], [-4.837, 2.793, 10.763], [-4.838, -2.791, 10.766], [-3.225, -0.002, 10.765], [-0.0, 0.0, 10.766], [-12.901, 1.866, 11.42], [-9.678, 1.862, 11.415], [-17.741, -0.931, 11.41], [-8.063, -0.931, 11.417], [-6.449, 1.862, 11.409], [-14.514, -0.929, 11.41], [-4.834, -0.931, 11.418], [-12.9, -3.725, 11.414], [-11.288, -0.93, 11.417], [-11.289, 4.655, 11.419], [-9.676, -3.724, 11.416], [-16.125, 1.865, 11.414], [-14.515, 0.935, 12.086], [-11.295, 0.934, 12.092], [-9.68, 3.723, 12.087], [-9.679, -1.862, 12.094], [-8.066, 0.933, 12.084], [-16.13, -1.862, 12.075], [-6.448, -1.859, 12.091], [-4.837, 0.93, 12.083], [-12.905, -1.861, 12.084], [-3.225, -1.862, 12.098], [-11.29, -4.66, 12.091], [-8.064, -4.657, 12.084], [-12.906, 1.865, 13.436], [-9.679, 1.857, 13.422], [-17.743, -0.934, 13.41], [-8.066, -0.93, 13.423], [-6.45, 1.863, 13.406], [-14.519, -0.926, 13.409], [-4.835, -0.927, 13.431], [-12.899, -3.723, 13.416], [-11.292, -0.929, 13.424], [-1.611, -0.932, 13.435], [-9.676, -3.726, 13.422], [-6.454, -3.721, 13.417], [-14.522, 0.932, 14.056], [-11.294, 0.934, 14.067], [-9.673, 3.719, 14.056], [-9.677, -1.864, 14.069], [-8.058, 0.934, 14.048], [-16.128, -1.864, 14.035], [-6.446, -1.858, 14.06], [-4.834, 0.94, 14.05], [-12.91, -1.857, 14.049], [-3.224, -1.857, 14.093], [-11.289, -4.656, 14.062], [-8.062, -4.663, 14.046], [-16.136, 0.001, 14.71], [-12.91, -0.002, 14.728], [-11.287, 2.793, 14.74], [-11.288, -2.79, 14.724], [-9.678, -0.005, 14.735], [-8.061, 2.79, 14.71], [-8.066, -2.793, 14.727], [-6.453, 0.006, 14.718], [-14.516, -2.788, 14.702], [-4.846, -2.79, 14.736], [-3.223, 0.009, 14.737], [-9.671, -5.585, 14.726], [-18.893, 6.298, 17.825], [-13.348, 1.517, 17.768], [-17.527, 2.314, 17.812], [-25.809, 3.901, 17.818], [-21.626, 3.109, 17.79], [-20.288, -0.886, 17.776], [-14.746, 5.473, 17.77], [-19.351, 3.906, 19.38], [-23.48, 4.711, 19.328], [-17.99, -0.087, 19.354], [-16.571, 7.078, 19.352], [-22.124, 0.711, 19.325], [-11.064, 2.319, 19.348], [-15.199, 3.092, 19.339], [-8.75, 3.105, 21.936], [-12.898, 3.903, 21.936], [-17.045, 4.701, 21.936], [-15.662, 0.71, 21.936], [-21.192, 5.499, 21.936], [-19.81, 1.508, 21.936], [-23.957, 2.307, 21.936], [-18.888, 6.297, 23.446], [-13.358, 1.508, 23.446], [-17.506, 2.307, 23.446], [-25.801, 3.903, 23.446], [-21.653, 3.105, 23.446], [-20.271, -0.886, 23.446], [-14.741, 5.499, 23.446], [-19.349, 3.903, 25.717], [-23.496, 4.701, 25.717], [-17.967, -0.088, 25.717], [-16.584, 7.096, 25.717], [-22.114, 0.71, 25.717], [-11.054, 2.307, 25.717], [-15.202, 3.105, 25.717], [-8.75, 3.105, 27.227], [-12.898, 3.903, 27.227], [-17.045, 4.701, 27.227], [-15.662, 0.71, 27.227], [-21.192, 5.499, 27.227], [-19.81, 1.508, 27.227], [-23.957, 2.307, 27.227]]}, "structure_relaxed_by_DFT": {"cell_angstrom": [[-9.677, 5.587, 0.0], [-9.677, -5.587, 0.0], [0.0, 0.0, 32.727]], "elements": ["Li", "Li", "Li", "Li", "Li", "Li", "Li", "Li", "Li", "Li", "Li", "Li", "O", "O", "O", "O", "O", "O", "O", "O", "O", "O", "O", "O", "Li", "Li", "Li", "Li", "Li", "Li", "Li", "Li", "Li", "Li", "Li", "Li", "Li", "Li", "Li", "Li", "Li", "Li", "Li", "Li", "Li", "Li", "Li", "Li", "O", "O", "O", "O", "O", "O", "O", "O", "O", "O", "O", "O", "Li", "Li", "Li", "Li", "Li", "Li", "Li", "Li", "Li", "Li", "Li", "Li", "Li", "Li", "Li", "Li", "Li", "Li", "Li", "Li", "Li", "Li", "Li", "Li", "O", "O", "O", "O", "O", "O", "O", "O", "O", "O", "O", "O", "Li", "Li", "Li", "Li", "Li", "Li", "Li", "Li", "Li", "Li", "Li", "Li", "Li", "Li", "Li", "Li", "Li", "Li", "Li", "Li", "Li", "Li", "Li", "Li", "O", "O", "O", "O", "O", "O", "O", "O", "O", "O", "O", "O", "Li", "Li", "Li", "Li", "Li", "Li", "Li", "Li", "Li", "Li", "Li", "Li", "Sb", "Sb", "Sb", "Sb", "Sb", "Sb", "Sb", "Sb", "Sb", "Sb", "Sb", "Sb", "Sb", "Sb", "Sb", "Sb", "Sb", "Sb", "Sb", "Sb", "Sb", "Sb", "Sb", "Sb", "Sb", "Sb", "Sb", "Sb", "Sb", "Sb", "Sb", "Sb", "Sb", "Sb", "Sb", "Sb", "Sb", "Sb", "Sb", "Sb", "Sb", "Sb"], "positions_angstrom": [[-12.908, 1.859, 5.5], [-9.682, 1.859, 5.5], [-8.069, 4.652, 5.5], [-8.069, -0.935, 5.5], [-6.456, 1.859, 5.5], [-14.521, -0.935, 5.5], [-4.844, -0.935, 5.5], [-3.231, 1.859, 5.5], [-11.295, -0.935, 5.5], [-11.295, 4.652, 5.5], [-9.682, -3.728, 5.5], [-16.134, 1.859, 5.5], [-14.519, 0.928, 6.133], [-11.294, 0.928, 6.133], [-9.681, 3.721, 6.133], [-9.681, -1.866, 6.133], [-8.068, 0.928, 6.133], [-6.455, 3.721, 6.133], [-6.455, -1.866, 6.133], [-4.842, 0.928, 6.133], [-12.906, -1.866, 6.133], [-12.906, 3.721, 6.133], [-1.616, 0.928, 6.133], [-17.745, 0.928, 6.133], [-16.133, -0.002, 6.797], [-12.908, -0.002, 6.797], [-11.295, 2.791, 6.797], [-11.295, -2.796, 6.797], [-9.682, -0.002, 6.797], [-8.069, 2.791, 6.797], [-8.069, -2.796, 6.797], [-6.456, -0.002, 6.797], [-4.843, 2.791, 6.797], [-4.843, -2.796, 6.797], [-3.23, -0.002, 6.797], [-0.005, -0.002, 6.797], [-14.516, 0.929, 8.118], [-11.29, 0.929, 8.118], [-9.677, 3.723, 8.118], [-9.677, -1.864, 8.118], [-8.065, 0.929, 8.118], [-6.452, 3.723, 8.118], [-6.452, -1.864, 8.118], [-4.839, 0.929, 8.118], [-12.903, -1.864, 8.118], [-12.903, 3.723, 8.118], [-1.613, 0.929, 8.118], [-17.742, 0.929, 8.118], [-16.127, 0.0, 8.782], [-12.901, 0.0, 8.782], [-11.288, 2.794, 8.782], [-11.288, -2.793, 8.782], [-9.675, 0.0, 8.782], [-8.062, 2.794, 8.782], [-8.062, -2.793, 8.782], [-6.45, 0.0, 8.782], [-14.514, -2.793, 8.782], [-14.514, 2.794, 8.782], [-3.224, 0.0, 8.782], [-19.352, 0.0, 8.782], [-12.903, 1.862, 9.442], [-9.677, 1.862, 9.442], [-8.064, 4.656, 9.442], [-8.064, -0.931, 9.442], [-6.452, 1.862, 9.442], [-14.516, -0.931, 9.442], [-4.839, -0.931, 9.442], [-3.226, 1.862, 9.442], [-11.29, -0.931, 9.442], [-1.613, -0.931, 9.442], [-9.677, -3.725, 9.442], [-6.452, -3.725, 9.442], [-16.128, 0.001, 10.757], [-12.903, 0.001, 10.758], [-11.29, 2.793, 10.759], [-11.289, -2.795, 10.758], [-9.678, -0.0, 10.758], [-8.065, 2.793, 10.757], [-8.063, -2.793, 10.758], [-6.45, -0.0, 10.758], [-4.838, 2.793, 10.756], [-4.837, -2.793, 10.759], [-3.224, -0.001, 10.759], [0.001, -0.001, 10.758], [-12.903, 1.863, 11.424], [-9.678, 1.862, 11.421], [-17.742, -0.932, 11.418], [-8.063, -0.931, 11.418], [-6.45, 1.861, 11.416], [-14.516, -0.93, 11.417], [-4.836, -0.932, 11.423], [-12.901, -3.726, 11.419], [-11.291, -0.93, 11.419], [-11.29, 4.654, 11.424], [-9.677, -3.726, 11.418], [-16.128, 1.863, 11.42], [-14.516, 0.933, 12.075], [-11.292, 0.932, 12.077], [-9.678, 3.722, 12.075], [-9.677, -1.863, 12.073], [-8.064, 0.931, 12.072], [-16.129, -1.863, 12.068], [-6.449, -1.861, 12.076], [-4.836, 0.931, 12.073], [-12.904, -1.862, 12.072], [-3.224, -1.863, 12.079], [-11.289, -4.659, 12.076], [-8.063, -4.658, 12.073], [-12.905, 1.862, 13.412], [-9.679, 1.859, 13.405], [-17.742, -0.935, 13.397], [-8.062, -0.93, 13.397], [-6.449, 1.861, 13.394], [-14.518, -0.929, 13.396], [-4.835, -0.929, 13.408], [-12.9, -3.725, 13.4], [-11.293, -0.932, 13.4], [-1.611, -0.935, 13.411], [-9.676, -3.728, 13.398], [-6.452, -3.723, 13.403], [-14.523, 0.93, 14.064], [-11.293, 0.929, 14.068], [-9.673, 3.717, 14.066], [-9.677, -1.864, 14.048], [-8.058, 0.93, 14.054], [-16.129, -1.865, 14.045], [-6.45, -1.86, 14.062], [-4.834, 0.938, 14.058], [-12.908, -1.859, 14.054], [-3.225, -1.862, 14.075], [-11.288, -4.657, 14.062], [-8.065, -4.662, 14.055], [-16.134, 0.001, 14.697], [-12.905, -0.004, 14.709], [-11.288, 2.788, 14.722], [-11.284, -2.793, 14.694], [-9.678, -0.009, 14.697], [-8.062, 2.787, 14.697], [-8.069, -2.791, 14.692], [-6.452, 0.0, 14.702], [-14.513, -2.792, 14.692], [-4.845, -2.791, 14.717], [-3.22, 0.005, 14.714], [-9.673, -5.586, 14.706], [-18.896, 6.29, 17.616], [-13.35, 1.521, 17.581], [-17.512, 2.317, 17.633], [-25.804, 3.914, 17.58], [-21.635, 3.107, 17.621], [-20.279, -0.874, 17.593], [-14.738, 5.485, 17.589], [-19.348, 3.909, 19.2], [-23.494, 4.712, 19.138], [-17.973, -0.089, 19.158], [-16.578, 7.098, 19.136], [-22.12, 0.711, 19.16], [-11.055, 2.317, 19.153], [-15.194, 3.101, 19.163], [-8.75, 3.108, 21.575], [-12.897, 3.906, 21.575], [-17.044, 4.704, 21.575], [-15.662, 0.713, 21.575], [-21.192, 5.502, 21.575], [-19.81, 1.512, 21.575], [-23.957, 2.31, 21.575], [-18.888, 6.3, 23.086], [-13.358, 1.512, 23.086], [-17.505, 2.31, 23.086], [-25.8, 3.906, 23.086], [-21.653, 3.108, 23.086], [-20.27, -0.883, 23.086], [-14.74, 5.502, 23.086], [-19.349, 3.906, 25.357], [-23.496, 4.704, 25.357], [-17.966, -0.085, 25.357], [-16.584, 7.099, 25.357], [-22.114, 0.713, 25.357], [-11.054, 2.31, 25.357], [-15.201, 3.108, 25.357], [-8.75, 3.108, 26.867], [-12.897, 3.906, 26.867], [-17.044, 4.704, 26.867], [-15.662, 0.713, 26.867], [-21.192, 5.502, 26.867], [-19.81, 1.512, 26.867], [-23.957, 2.31, 26.867]]}, "run_times": ["search of a film's placings with PET-MAD (186 atoms): 119 s on 16 vCPUs (AMD EPYC).", "r²SCAN+rVV10 relaxation of a slab, 5 runs (42 to 186 atoms): 61 to 474 s each on 16 vCPUs (AMD EPYC).", "r²SCAN+rVV10 relaxation of a joined cell (186 atoms): 594 s on 16 vCPUs (Intel Xeon).", "r²SCAN+rVV10 relaxation of a bare slab, 2 runs (144 atoms): 117 to 138 s each on 16 vCPUs (AMD EPYC).", "r²SCAN+rVV10 relaxation of a bare film in the DFT code, 2 runs (42 atoms): 62 to 74 s each on 16 vCPUs (AMD EPYC).", "r²SCAN+rVV10 single point of a crystal (3 atoms): 3 s on 16 vCPUs (AMD EPYC).", "HSE06 single point of a crystal (3 atoms): 10 s on 16 vCPUs (Intel Xeon).", "r²SCAN+rVV10 single point of a joined cell (186 atoms): 101 s on 16 vCPUs (AMD EPYC)."]}